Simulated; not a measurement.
{"film": "amorphous In–Ga–Zn oxide (In:Ga:Zn = 2:1:1)", "defect": "two H in an oxygen vacancy", "method": "Plane-wave PAW DFT in VASP 6.6.1, with the potentials In_d, Ga_d_GW, Zn, O and H, at 450 eV, in a periodic amorphous cell of about 72 metal atoms, made self-consistent at the one k-point (¼, ¼, ¼). Each run begins with a rough one in PBEsol, which in a charged cell gives a BRMIX warning, as it starts from neutral atoms. Every run is a single point at a structure that r²SCAN relaxed in our DFT code, in a cell that a learned potential had quenched. A defect's structure is a minimum from a search about one site. It needn't be the lowest there, nor its charge the stable one. The cell has one defect for about 100 O, and a uniform background cancels any charge. Its O are matched to the perfect film's by the least movement, which also names any vacant site, and a distance from the defect is from the nearest of that site and its H. r²SCAN and LAK are meta-GGAs, and HSE06 is a screened hybrid. A quadrupole coupling, as NMR sees it, is C_Q = eQV_zz/h, where V_zz is the largest principal value in size of the electric field gradient at the nucleus, with the atoms at rest and no spin. η is that tensor's asymmetry, from 0 to 1, and near 1 the sign of C_Q means little. Q is 2.85783 for ²H, −25.58 for ¹⁷O, 772 for ¹¹⁵In, 107 for ⁷¹Ga and 122 for ⁶⁷Zn, in mb (Pyykkö, Mol. Phys. 116, 1328, 2018), the last good to 8%. The cores are frozen, so their polarisation is left out. The atoms described are any H, any hydroxyl's O, the nearest metal to any H on metal and, where electrons are trapped, the nearby metal or pair of metals whose spheres gain most s electrons in r²SCAN. Beside an H, those must also match the metals that hold the electrons in our DFT code. If that leaves no O or no metal, the most changed one is added, which is that within 4 Å whose 1s level the defect moves most, up or down. In, Ga and Zn count as bonded to O within 2.65, 2.35 and 2.5 Å, and to H within 2.45, 2.2 and 2.25, and H to O within 1.3.", "film's_making": "The film is modelled by 8 cubic, periodic and stoichiometric cells of 171 atoms, with no surface and no hydrogen of their own. A learned potential cooled each from a melt, at 10 K/ps from 1,900 to 700 K, at no pressure. r²SCAN relaxed the cells to zero pressure, though a cube keeps a shear stress of about 1 GPa, and aged them: it put a vacancy (neutral, and +2) or a proton at each O, or a hydride beside each metal atom, relaxed, undid that and relaxed again, and kept any form that was over 0.04 eV lower with no O–O or metal–metal bond. A wider search can still find lower ones. A sputtered or ALD film isn't made so, and its structure may differ.", "known_errors": "Against PySCF's r²SCAN with all electrons in 11 small molecules, the gradients at In, Ga and Zn were on average 10 to 12% too small with the usual potentials, and 2 to 4% with semicore ones, which free the next s and p shells. With either they were about 4% too small at O, and 3% too large at H. In four cells of amorphous InGaZnO₄, semicore potentials raised In's by 10%, Ga's by 9% and Zn's by 4%. No value here is corrected for that. In five defects' cells with the usual potentials, a cutoff of 600 eV or four k-points moved an element's in r²SCAN by under 1% on average. No larger cell was tried, and no second code has repeated a film.", "lab_check": "Against seven measured couplings of Zn, Ga and O in crystalline oxides and hydroxides, r²SCAN's median miss was 20%, which misses our bar of 15%, LAK's 20% and HSE06's 18%. r²SCAN's were 20 to 26% too small at three Ga, 43% at the one Zn, and up to 17% too large at three O. With semicore potentials, which we tried afterwards, its median miss was 18%. We found none at In or H, or in a film.", "series": "Quadrupole couplings: pairs of H in oxygen vacancies in amorphous In–Ga–Zn oxide (In:Ga:Zn = 2:1:1)", "cell": {"name": "cell 5, site 77", "atoms_with_no_defect": "In36 Ga18 Zn18 O99", "side_Å": 13.19, "film's_density_g/cm³": 6.1}, "charge": "+2", "hydrogen_is": "one H on metal and a hydroxyl", "metals_about_the_vacant_site_in_the_perfect_film": "In2Zn2", "atoms_within_4_Å_of_the_defect_or_described_below,_by_their_numbers_in_this_cell,_xyz_in_Å": "the vacant site: 0.14 0.17 -0.16; H 170: 0.00 0.00 0.00; H 171: 2.64 -0.05 -1.40; O 84: 2.92 0.09 -0.48; Zn 68: 1.43 -0.98 0.63; O 111: 1.79 -0.30 -3.12; In 13: -1.79 -0.51 -0.91; In 24: 0.05 1.62 1.54; In 25: 3.12 2.14 -0.26; Zn 60: 0.61 1.06 -2.53; In 5: 3.37 -2.51 -2.01; O 124: 1.93 -2.43 -0.48; O 127: 4.43 -1.05 -3.15; O 93: -1.27 0.90 -2.39; Ga 38: 3.39 0.12 -4.09; O 119: 1.54 2.50 -1.83; O 151: 1.82 0.44 2.14; O 143: -1.02 2.77 0.06; O 158: -1.41 0.46 2.54; O 96: 0.38 -1.87 2.28; O 130: -2.16 -2.08 0.41; Zn 57: -1.60 -1.62 2.27; O 83: -3.14 1.03 -0.07; O 74: 1.63 3.11 0.86; O 150: 3.60 1.95 -4.07; O 157: -1.29 -2.27 -2.32; In 26: 0.41 -1.87 -3.68; Zn 67: 5.34 -1.79 0.63; O 126: 4.20 3.42 -1.48; O 100: 1.98 -3.19 -3.45; Ga 48: 1.31 -0.77 3.51; In 10: -2.55 2.57 -1.51; O 117: 4.97 -3.03 -0.67; O 156: 4.59 1.98 1.29; Zn 71: -1.33 -3.62 -0.65; In 3: 0.41 4.07 -0.91", "nuclei": [{"nucleus": "²H of atom 170", "is": "an H on metal", "neighbours_(and_how_many_O_each_metal_has)": "Zn at 1.85 Å (4 O), In at 2.07 Å (5 O), In at 2.24 Å (5 O); nearest O at 2.85 and 2.85 Å", "C_Q_MHz": {"r²SCAN": 0.028, "LAK": 0.03, "HSE06": 0.03}, "η": {"r²SCAN": 0.8, "LAK": 0.79, "HSE06": 0.8}}, {"nucleus": "²H of atom 171", "is": "a hydroxyl's H", "neighbours_(and_how_many_O_each_metal_has)": "nearest O at 0.976 and 1.93 Å; its O has In at 2.07 Å (5 O), Zn at 2.15 Å (4 O)", "C_Q_MHz": {"r²SCAN": 0.26, "LAK": 0.259, "HSE06": 0.261}, "η": {"r²SCAN": 0.07, "LAK": 0.07, "HSE06": 0.07}}, {"nucleus": "¹⁷O of atom 84", "is": "a hydroxyl's O", "neighbours_(and_how_many_O_each_metal_has)": "In at 2.07 Å (5 O), Zn at 2.15 Å (4 O); H at 0.976 Å", "from_the_defect_Å": 0.98, "in_the_perfect_film": "Zn at 2.09 Å (4 O), In at 2.11 Å (5 O), Zn at 2.27 Å (5 O), In at 2.28 Å (6 O)", "moved_from_there_Å": 0.6, "in_the_perfect_film_in_r²SCAN": {"C_Q_MHz": -4.35, "η": 0.32}, "C_Q_MHz": {"r²SCAN": -5.67, "LAK": -5.89, "HSE06": -5.73}, "η": {"r²SCAN": 0.84, "LAK": 0.73, "HSE06": 0.87}}, {"nucleus": "⁶⁷Zn of atom 68", "is": "the nearest metal to an H on metal", "neighbours": "O at 1.89, 2.11, 2.15 and 2.15 Å; H at 1.85 Å; nearest metal Ga at 2.89 Å", "from_the_defect_Å": 1.85, "in_the_perfect_film": "O at 1.88, 1.99, 2.06, 2.23 and 2.27 Å; nearest metal Ga at 2.85 Å", "moved_from_there_Å": 0.13, "in_the_perfect_film_in_r²SCAN": {"C_Q_MHz": -25.0, "η": 0.23}, "C_Q_MHz": {"r²SCAN": 24.7, "LAK": 24.9, "HSE06": -24.9}, "η": {"r²SCAN": 0.95, "LAK": 0.96, "HSE06": 0.99}}], "other_atoms_within_4_Å": {"columns": "the atom (and its neighbours), its distance from the defect in Å, C_Q in MHz in the perfect film in r²SCAN, the same here in r²SCAN, LAK and HSE06, and η here in r²SCAN", "rows": ["O 111 (InGaZn, was In2GaZn) 1.93 -3.98 -3.50 -3.37 -3.61 0.96", "In 13 (5 O and 1 H, was 6 O) 2.07 -225 -244 -245 -261 0.37", "In 24 (5 O and 1 H, was 6 O) 2.24 -135 138 138 147 0.98", "In 25 (5 O) 2.52 -156 -113 -111 -121 0.28", "Zn 60 (3 O, was 4 O) 2.58 17.3 57.8 58.9 58.1 0.06", "In 5 (5 O, was 6 O) 2.64 209 288 284 300 0.02", "O 124 (InGaZn) 2.65 3.66 4.67 4.28 4.93 0.25", "O 127 (In2Ga) 2.69 4.99 5.00 4.58 5.26 0.66", "O 93 (In2Zn2) 2.74 0.94 2.09 1.98 2.17 0.74", "Ga 38 (4 O) 2.80 -21.2 -20.5 -20.5 -21.2 0.39", "O 119 (In3Zn) 2.81 1.60 -1.22 -1.16 -1.20 0.41", "O 151 (InGaZn2) 2.85 1.90 -2.43 -2.25 -2.59 0.88", "O 143 (In4) 2.86 1.71 2.06 1.98 -2.14 1.00", "O 158 (In2Zn2) 2.94 1.62 -2.23 -2.10 -2.36 0.69", "O 96 (InGaZn2) 2.97 1.24 0.83 0.88 0.74 0.68", "O 130 (In2Zn2) 3.03 0.90 1.23 1.15 1.28 0.37", "Zn 57 (4 O) 3.22 12.7 14.1 14.4 14.4 0.72", "O 83 (In3) 3.31 3.79 3.98 3.80 4.19 0.51", "O 74 (In3Ga) 3.45 -3.43 -3.15 -2.98 -3.26 0.14", "O 150 (In2Ga) 3.47 5.05 5.04 4.68 5.29 0.62", "O 157 (In3Zn) 3.49 -3.16 -2.75 -2.63 -2.90 0.28", "In 26 (5 O) 3.67 170 183 180 192 0.51", "Zn 67 (3 O, was 4 O) 3.80 20.7 51.5 52.2 52.1 0.55", "O 126 (In2Zn2) 3.80 2.64 2.92 2.75 3.01 0.35", "O 100 (In3) 3.80 4.93 4.60 4.14 4.92 0.73", "Ga 48 (4 O) 3.82 -18.2 19.6 19.7 20.2 0.98", "In 10 (6 O) 3.84 -85 -108 -107 -114 0.78", "O 117 (In2Zn) 3.85 5.16 5.81 5.41 6.07 0.61", "O 156 (In2Zn2) 3.90 -1.61 1.69 1.53 1.82 0.55", "Zn 71 (4 O) 3.91 -17.5 -16.7 -17.0 -17.4 0.97", "In 3 (6 O) 3.99 -242 235 235 248 0.79"]}, "run_times": ["r²SCAN ground state, with core levels and field gradients, in VASP, 2 runs (171 to 172 atoms): 651 to 950 s each on 16 vCPUs (AMD EPYC, Intel Xeon).", "LAK ground state, with core levels and field gradients, in VASP (172 atoms): 1,128 s on 16 vCPUs (AMD EPYC).", "HSE06 ground state, with core levels and field gradients, in VASP (172 atoms): 3,198 s on 16 vCPUs (AMD EPYC)."]}